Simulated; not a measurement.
{"formula": "Sc2SbP", "space_group": "P6_3/mmc", "property": "band gap", "method": {"name": "HSE06, without phonons or spin–orbit coupling, but for the values that name the coupling", "program": "dft", "known_error": "In our tests HSE06 closed several narrow gaps, of up to 0.3 eV, and an optical one of 0.75 eV. A zero can also be false where the real crystal has a lower symmetry."}, "structure": {"cell": {"a": 3.92, "c": 13.232}, "sites": [["Sc", "4f", "1/3", "2/3", 0.6095], ["Sb", "2c", "1/3", "2/3", 0.25], ["P", "2a", 0, 0, 0]], "relaxed_in": "r²SCAN", "starting_structure": "a calculated one, made by putting other elements into a structure from the Materials Project or the Crystallography Open Database and relaxing it with the learned potential PET-OMat"}, "values": {"band_gap_eV": 0.0, "band_gap_with_spin_orbit_eV": 0.0}, "ground_state": {"method": "r²SCAN", "program": "dft", "energy_above_hull_meV_per_atom": 23, "band_gap_eV": 0.0, "band_gap_with_spin_orbit_eV": 0.0, "magnetic_order": "none"}, "notes_on_the_results": {"notes": ["When HSE06 is made self-consistent with spin–orbit coupling, there is still no gap."]}, "run_times": {"this_property": ["HSE06 single point with band energies (8 atoms, 98 k-points, bands at 3 k-points): 16 s on 16 vCPUs (AMD EPYC).", "r²SCAN+SOC single point with band energies (8 atoms, 243 k-points, with a search for the band edges over many further k-points): 7 s on 16 vCPUs (AMD EPYC).", "HSE06+SOC single point with band energies (8 atoms, 98 k-points, bands at 2 k-points): 2.5 min on 16 vCPUs (AMD EPYC).", "Together these used 46 vCPU-minutes."]}}